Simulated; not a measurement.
{"material": "amorphous Al₀.₆Hf₀.₄O₁.₄₆N₀.₁₆ on GaN", "family": "amorphous insulators on GaN and silicon carbide", "design": {"channel": "GaN", "host": "Al", "guest": "Hf", "share": 0.4, "nitrogen": 0.1}, "what": "band alignment of amorphous Al₀.₆Hf₀.₄O₁.₄₆N₀.₁₆ on GaN(0001)", "method": "The line-up is the mean of 10 stacks in r²SCAN, and the insulator's edges are the median of 6 vibrating cells in dielectric-dependent PBE0. All were quenched with the learned potential PET-MAD. The channel's edges are HSE06's, with spin–orbit coupling. The code is our DFT code, but for the channel's lattice and spin–orbit shift and the permittivity, which are VASP's. The interfaces are abrupt, with no interlayer. A stack has a gap if r²SCAN gives it over 0.3 eV at its one k-point. The others are averaged in, and the barriers are unsound if they are the majority. The optical permittivity is from r²SCAN in VASP.", "check_against_measurements": {"summary": "Barriers for holes were compared with 18 photoemission values from three groups, mostly of simple oxides on GaN. A change of insulator within one group's values was 0.63 eV off, against 1.03 eV for predicting no change, but among the metal oxides alone it was hardly better than predicting no change. Barriers for electrons failed the same check (1.6 eV off, no better than no change), and oxynitrides, the interface's own dipole and the other properties are unchecked.", "properties": {"barrier for holes": {"bar": "missed, with an error in a change of 0.63 eV, where 0.5 was allowed and predicting no change gives 1.03", "least_change_taken_as_resolved": "0.65 eV"}}, "failed": {"barrier for electrons": "an error in a change of 1.63 eV, against a bar of 0.50 and 1.60 for predicting no change"}}, "known_limit": "Against 12 measured cases on GaN and SiC, ten of this method's conduction edges were within about 0.8 eV, as often high as low. MgO's was about 3 eV too low, and that of an oxide of Al and Ti 1.5 eV too high. So a change in the barrier for electrons between insulators was no better than predicting none.", "caveats": ["By our own rule, a cell is partly crystallised if its cations' strongest Bragg peak is over half a perfect crystal's. Glassy ones have 0.15 to 0.4 of it, and some lie between.", "The hybrid's gaps of these glasses can miss those of real films by about 2 eV either way. Silica's is 9.9 eV against a measured 8.9 (Afanas'ev and Stesmans, 2000), and MgO's barriers on GaN are 2.3 eV for holes and 0.1 for electrons, against a measured 1.2 and 2.8 (Supardan and colleagues, 2019)."], "against_photoemission": "This very pair wasn't compared. In the check's Al₂O₃ on GaN, the insulator's conduction edge over the channel's valence edge is 0.13 eV above the median of 3 series of measurements (whose values span 0.8 eV), and the barrier for holes is within 0.1 eV of the median of 2 series of measurements (whose values span 0.8 eV). In the check's Al₀.₆₄Ti₀.₃₆O₁.₆₈ on GaN, the insulator's conduction edge over the channel's valence edge is 1.55 eV above one group's measured value, and the barrier for holes is 0.66 eV above one group's measured value. Nitrogen moves the valence edge, and this design may miss by another amount.", "percent_of_stacks_with_a_gap": 100.0, "channel_gap_ev": 3.154, "values": {"electron_barrier_ev": 2.243, "hole_barrier_ev": 0.717, "insulator_gap_ev": 6.114, "density_g_cm3": 5.825, "optical_permittivity": 3.468}, "standard_errors_of_sampling": {"electron_barrier_ev": 0.123, "hole_barrier_ev": 0.184, "insulator_gap_ev": 0.186, "density_g_cm3": 0.084, "optical_permittivity": 0.045}, "partly_crystallised_but_counted_with_the_rest": {"stacks": "0 of 10", "cells_of_the_glass": "0 of 6"}, "definitions": "The barrier for holes is the channel's valence edge less the insulator's, and that for electrons is the insulator's conduction edge less the channel's. By our own rule, the glass's valence edge passes over one filled level for every 20 anions, which in oxides usually puts it 0.2 to 0.7 eV under the highest, and with nitrogen can put it further. Its conduction edge passes over up to as many empty levels that are spread over fewer than ten atoms.", "run_times": ["r²SCAN and HSE06 on the channel's crystal in our DFT code (4 atoms): 11 s on 16 vCPUs (Intel Xeon).", "melt, quench and vibrations of the glass with PET-MAD, 6 runs (118 atoms): 2,426 to 2,753 s each on 4 vCPUs (AMD EPYC).", "r²SCAN relaxation of the glass in our DFT code, 6 runs (118 atoms): 127 to 663 s each on 16 vCPUs (AMD EPYC, Intel Xeon).", "levels of the glass in our DFT code, once with HSE06 and twice with dielectric-dependent PBE0, 6 runs (118 atoms): 351 to 636 s each on 16 vCPUs (AMD EPYC, Intel Xeon).", "melt and quench of the insulator on the channel with PET-MAD, 10 runs (295 atoms): 734 to 1,758 s each on 16 vCPUs (AMD EPYC, Intel Xeon).", "r²SCAN relaxation of the stack in our DFT code, 10 runs (385 atoms): 354 to 720 s each on 16 vCPUs (AMD EPYC, Intel Xeon)."]}